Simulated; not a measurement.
{"formula": "Ta3V2W4", "space_group": "P-3m1", "property": "plasma frequency and Fermi velocity", "method": {"name": "r²SCAN", "program": "The DFT code and BoltzTraP2 26.3.1", "known_error": "In our tests on 28 metals, its plasma frequencies missed the measured ones by 13% in the median and were mostly too high, most of all in the magnets Fe and FeSn, at 1.7 and 2.6 times the measured."}, "notes": ["BoltzTraP2 interpolated the bands from 1255 irreducible k-points. The sums over the Fermi surface are at 300 K, without spin–orbit coupling. The plasma frequency is Drude's, unscreened. All electrons are taken to have one mean free path λ, which isn't calculated. Correlations that make electrons heavier are left out."], "values": {"plasma_frequency_eV": 6.06, "rms_fermi_velocity_1e5_m_per_s": 5.1, "resistivity_times_mean_free_path_1e-16_ohm_m2": 7.53, "lowest_plasma_frequency_eV": 5.47, "highest_plasma_frequency_eV": 6.34, "resistivity_times_mean_free_path_along_best_axis_1e-16_ohm_m2": 6.99, "resistivity_times_mean_free_path_along_worst_axis_1e-16_ohm_m2": 8.89}, "structure": {"cell": {"a": 4.498, "c": 8.188}, "sites": [["Ta", "1a", 0, 0, 0], ["Ta", "2d", "1/3", "2/3", 0.4393], ["V", "2d", "1/3", "2/3", 0.7839], ["W", "2c", 0, 0, 0.333], ["W", "2d", "1/3", "2/3", 0.1098]], "relaxed_in": "r²SCAN", "starting_structure": "a calculated one from the Alexandria database"}, "ground_state": {"method": "r²SCAN", "program": "dft", "energy_above_hull_meV_per_atom": 109, "magnetic_order": "none"}, "notes_on_the_results": {"notes": ["The plasma frequency is 6.34 eV in the ab plane and 5.47 along c, with a root mean square of 6.06. On their own k-mesh, these sums have 0.86 states per eV and atom at the Fermi level.", "The resistivity times λ is 6.99 × 10⁻¹⁶ Ω m² in the ab plane and 8.89 along c, with a harmonic mean of 7.53."]}, "run_times": {"this_property": ["r²SCAN single point with band energies (9 atoms, 375 k-points, bands at 69 k-points): 22 s on 4 vCPUs (Intel Xeon).", "r²SCAN single point with band energies, 6 runs (9 atoms, 375 k-points): from 6 s (bands at 192 k-points) to 32 s (bands at 1,255 k-points) on 16 vCPUs, summing to 84 s.", "BoltzTraP2, band interpolation and Boltzmann transport, 4 runs (9 atoms, 8 bands): from 7 s (69 irreducible k-points) to 17 s (1,255 irreducible k-points) on 4 vCPUs (Intel Xeon), summing to 47 s.", "Together these used 27 vCPU-minutes."]}}